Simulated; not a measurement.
{"step": "HfNF3* + H* → HfNF2* + HF*", "face": "HfN(100)", "about": "Part of a network of reactions for the thermal atomic layer deposition of HfN on itself. The slab was cut from the crystal at rev-vdW-DF2's lattice (a = 4.529 Å), and is 6.9 Å thick, with its lowest 50% of atoms held and Hf and N outermost. In rev-vdW-DF2 it had the lowest surface energy of 6 endings with the film's own formula, of 6 low-index faces that aren't polar, each in its smallest cell. In rev-vdW-DF2's tests of this slab with Cl, CO and an adatom, a finer k-mesh than the energies' moved an energy of adsorption by up to 0.02 eV (1.1%), a wider cell (where the site was the same) by 0.01 eV (0.6%), and more held layers by 0.07 eV (3.0%), where the percentages are of those energies' mean size. Its low work function can bring the program's warning of density in the vacuum, but 7.5 Å more vacuum moved the energies of NH₃, NH₂ and Br by at most 0.001 eV (0.1% of their binding). Vibrations are taken on a rigid slab, so by the reduced mass the stretch of a bond to one of its N, other than H's, can be a quarter or more too low.", "method": "Plane-wave PAW DFT in our DFT code. rev-vdW-DF2 made the structures and vibrations, from starts that learned potentials proposed, and r²SCAN+rVV10, optB88-vdW and RPBE are single points on those structures. optB88-vdW is close kin to rev-vdW-DF2, so their agreement shows little, and RPBE has no dispersion, so it binds large fragments too weakly. A star marks what is adsorbed. Each fragment is alone in its cell on a clean face, where a film that grows is crowded and rough. Energies are electronic, with no zero-point energy unless they say so. The slab is Hf40N40, with its lowest 40 atoms held, in a cell of 1.03 nm² by 25 Å, with a dipole correction. Its k-mesh is 2×2 shifted for structures and 3×3 for energies, which are extrapolated from a Gaussian smearing of 0.2 eV. Each energy had a search for lower electronic states. rev-vdW-DF2's also tested for a magnet, and the other methods have spin only where it found one. Wavenumbers are with the slab held still, so by the reduced mass the stretch of a bond to one of its atoms is too low, by up to about half where that atom is much the lighter. Reactants and products are each at their lowest found, and apart, from runs that aren't among those timed here. Atoms count as bonded within 1.22 times the sum of their covalent radii plus 0.1 Å, and hollows of different stacking aren't told apart.", "search": "The learned potential PET-MAD began 18 scans and 40 guesses with the bonds half made, and refined the lowest, which it also tried at 24 other places. Another learned potential climbed from 32 copies of the lowest tops. DFT tried 2 of the lowest paths, and a lower one may exist. Moves between sites and conformers are taken to be faster than the step. One calculator jumped between all these structures, which is the likely cause of any warning on its trajectory's energy.", "known_errors": ["Against 15 barriers of small molecules on Ru, Rh, Ir and NiAl, derived from measurements (three are those of functionals that match molecular beams, one of them RPBE), the mean absolute error was 0.41 eV (46% of the mean size) in rev-vdW-DF2, 0.50 (55%) in r²SCAN+rVV10, 0.35 (39%) in optB88-vdW and 0.16 (18%) in RPBE. On average rev-vdW-DF2 put the 7 from the gas 0.56 eV (77%) too low, the 5 splittings on the surface 0.29 eV (31%) too low and the 3 recombinations 0.28 eV (22%) too high. In rev-vdW-DF2, 29 differences between them of over 0.2 eV (0.87 on average) were 58% off, and 86% had the right sign. So rev-vdW-DF2 missed our pass mark (0.2 eV and 25%, with differences under 50% off and 85% right in sign). RPBE met it. Trends between faces are barely tested. No measured case had a halogen, a precursor or a large ligand, or was on Mo or a silicide.", "In all 26 whole reactions that were checked against tabulated enthalpies (of metal halides, carbonyls and RuO₄), all four methods put the way from the gaseous precursor to the film too far uphill, by a mean 1.6 to 1.9 eV a molecule (47% to 57% of the mean size). Their spread doesn't show this error, and how it's shared among the steps is unknown.", "A random 162 steps were searched again on PET-MAD alone, about three times as hard and from another seed. In rev-vdW-DF2 its top was over 0.1 eV lower (about 14% of a typical barrier) in 24, and that much higher in 11. Only 10 of the lower ones were converged saddles that lead to the products, and those were at most 0.5 eV lower.", "As a test of the program alone, VASP made r²SCAN+rVV10 single points on the same structures for 1099 steps of smaller fragments without spin. Its barriers differed from our DFT code's by a mean 0.004 eV (0.6% of their mean size), and by at most 0.03."], "outcome": "The top is a saddle that was converged on DFT's forces, with a negative curvature along its mode. DFT relaxations from its two sides gave the structures before and after it. Those could stop at 0.05 eV/Å, so either may be a shelf and no true minimum. The saddle's mode hardly changes the reacting Hf–F or F–H distance, so it's mainly another motion, such as a turn, a slide or an approach to the slab.", "top_above_the_reactants_eV": {"rev-vdW-DF2": 3.33, "r²SCAN+rVV10": 3.78, "optB88-vdW": 3.47, "RPBE": 3.08, "range": "0.70 eV, 20% of their mean size (0.45 eV without RPBE)"}, "rates": {"about": "By transition-state theory, at kT/h over the highest in free energy of the top and the two sides, with no tunnelling, diffusion or count of equivalent paths. Where two fragments meet, a constant is per site, and is to be multiplied by both coverages. The adsorbate's atoms vibrate harmonically on a rigid slab, with imaginary modes and those under 50 cm⁻¹ raised to that, which understates the entropy of what is loosely bound.", "°C": [200, 300, 400], "forward": {"rev-vdW-DF2_zero_point_change_to_the_top_eV": 0.07, "rev-vdW-DF2_prefactor_over_the_top_at_300_°C_per_s": "1.6e+14", "log10_rate_constant_per_s": {"rev-vdW-DF2": [-22.1, -15.7, -11.2], "r²SCAN+rVV10": [-26.9, -19.7, -14.6], "optB88-vdW": [-23.6, -16.9, -12.2], "RPBE": [-19.4, -13.5, -9.3], "range": [7.5, 6.2, 5.3], "range_without_RPBE": [4.8, 4.0, 3.4]}}}, "in_rev-vdW-DF2": {"apart": {"HfNF3*": "Hf to 4 Hf and 1 N; F to 1 Hf (×3); N to 1 Hf", "H*": "H to 1 Hf", "HfNF2*": "Hf to 4 Hf and 1 N; F to 1 Hf (×2); N to 1 Hf"}, "along_the_path": {"before": {"eV_against_the_top_on_the_structures_mesh": -1.38, "parting_Hf1–F2_Å": 2.14, "forming_F2–H6_Å": 2.26, "bonded": "Hf to 4 Hf and 1 N; F to 1 Hf (×2); N to 1 Hf; H to 1 N"}, "top": {"eV_against_the_top_on_the_structures_mesh": 0.0, "parting_Hf1–F2_Å": 3.09, "forming_F2–H6_Å": 0.97, "bonded": "Hf to 3 Hf and 1 N; F to 1 Hf (×2); N to 1 Hf"}, "after": {"eV_against_the_top_on_the_structures_mesh": -0.11, "parting_Hf1–F2_Å": 3.22, "forming_F2–H6_Å": 0.99, "bonded": "Hf to 3 Hf and 1 N; F to 1 Hf (×2); N to 1 Hf"}}, "at_the_top": {"bonds_to_the_slab_Å": {"Hf1–N(s)": [2.64], "Hf1–Hf(s)": [3.08, 3.16, 3.51], "F2–Hf(s)": [2.41], "F3–Hf(s)": [2.19], "N5–Hf(s)": [1.93]}, "own_bonds_Å": {"Hf1–F3": 2.17, "Hf1–F4": 1.92, "Hf1–N5": 1.93, "F2–H6": 0.97}, "bader_charge_e": -1.19, "bader_charges_e": {"Hf1": 1.86, "F2": -0.76, "F3": -0.8, "F4": -0.72, "N5": -1.47, "H6": 0.7}, "work_function_eV": {"clean": 2.87, "with_it": 4.32}, "d_band_centre_of_the_bonded_atoms_when_clean_eV": 1.44, "largest_move_of_a_slab_atom_Å": 0.47, "wavenumbers_cm-1": "215i 50 65 82 103 114 132 171 202 225 282 331 378 596 621 696 763 3297", "structure_Å": "Hf1 0.00 0.00 2.50; F2 1.91 2.41 2.21; F3 2.12 -0.20 2.12; F4 -0.45 -1.03 4.06; N5 -1.31 1.38 2.22; H6 2.61 1.79 1.97; Hf(s) -1.69 1.54 0.33; Hf(s) -0.73 -1.57 -0.05; Hf(s) 2.37 -0.51 -0.03; N(s) 0.36 0.54 -0.05; Hf(s) 1.34 2.60 -0.12"}}, "notes": ["HF* has no energy, as it relaxed to F* + H*."], "run_times": ["a search for a fragment's poses with the learned potential PET-MAD (85 atoms): 368 s on 16 vCPUs (Intel Xeon).", "a search for a step's saddles with the learned potential PET-MAD (86 atoms): 1,046 s on 16 vCPUs (AMD EPYC).", "rev-vdW-DF2 search for a saddle and its ends in our DFT code, with the learned potential PET-MAD choosing the steps, 2 runs (86 atoms): 1,300 to 1,695 s each on 16 vCPUs (AMD EPYC, Intel Xeon).", "rev-vdW-DF2 relaxation of a slab in our DFT code (80 atoms): 41 s on 16 vCPUs (AMD EPYC).", "rev-vdW-DF2 single point on a slab in our DFT code, with a search for lower electronic states, 3 runs (80 to 86 atoms): 50 to 641 s each on 16 vCPUs (AMD EPYC, Intel Xeon).", "r²SCAN+rVV10 single point on a slab in our DFT code, with a search for lower electronic states, 2 runs (80 to 86 atoms): 185 to 453 s each on 16 vCPUs (AMD EPYC, Intel Xeon).", "optB88-vdW single point on a slab in our DFT code, with a search for lower electronic states, 2 runs (80 to 86 atoms): 68 to 144 s each on 16 vCPUs (AMD EPYC, Intel Xeon).", "RPBE single point on a slab in our DFT code, with a search for lower electronic states, 2 runs (80 to 86 atoms): 60 to 66 s each on 16 vCPUs (AMD EPYC).", "searches for saddles and their ends with a learned potential, and not DFT (86 atoms): 8 s on one shared H100.", "rev-vdW-DF2 force constants of an adsorbate by finite differences in our DFT code (86 atoms): 1,233 s on 16 vCPUs (Intel Xeon)."]}